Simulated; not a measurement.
{"formula": "Pb5Zr3Ti2O15", "space_group": "Cmm2", "property": "Seebeck coefficient against doping and temperature", "of": {"carriers": "electrons"}, "method": {"name": "Boltzmann equation at a constant relaxation time, on HSE06's bands with spin–orbit coupling, as our own script fitted them to its levels and r²SCAN's", "program": "The DFT code and BoltzTraP2 26.3.1", "known_error": "In our only tests with gaps over 1 eV in r²SCAN, on three oxides and TiCoSb, whose gaps reach 2.2 eV, it fell short of all 14 measured coefficients, typically by a third."}, "notes": ["BoltzTraP2 interpolated the bands from 318 k-points that symmetry leaves distinct, and misses further points near the edges by about 7 meV.", "Each mass is that of one parabolic band with as many electrons and the same conductivity or Seebeck coefficient.", "The values without an axis are for grains of all orientations side by side.", "While one sign of carrier conducts, the coefficient depends on how the relaxation time changes with energy, and not on its length. The second set of values has scattering in proportion to the density of states, which in doped crystals missed measurements by more, nearly always falling short, and sometimes had the wrong sign.", "Doping only moves the Fermi level in the static crystal's bands, which is crude at 10²¹ per cm³. Phonon drag and polarons are left out, and whether the crystal can be so doped or so heated isn't calculated.", "The remaining notes are on the crystal's structure and ground state.", "The gap in r²SCAN is typically 20 to 30% too narrow, by our tests."], "caution": "Some of these results are doubtful; see the notes after them.", "values": {"seebeck_coefficient_microvolt_per_K": null}, "structure": {"cell": {"a": 5.692, "b": 28.484, "c": 4.302}, "sites": [["Pb", "2a", 0, 0, 0], ["Pb", "4e", 0, 0.2032, 0.0131], ["Pb", "4e", 0, 0.3966, 0.0047], ["Zr", "2b", 0, 0.5, 0.5668], ["Zr", "4e", 0, 0.1037, 0.5698], ["Ti", "4e", 0, 0.2977, 0.5634], ["O", "2b", 0, 0.5, 0.1096], ["O", "4c", 0.25, 0.25, 0.6586], ["O", "4e", 0, 0.1043, 0.1116], ["O", "4e", 0, 0.2967, 0.1571], ["O", "8f", 0.2369, 0.3457, 0.6532], ["O", "8f", 0.2477, 0.0516, 0.6505]], "relaxed_in": "r²SCAN", "starting_structure": "a calculated one from the Alexandria database"}, "ground_state": {"method": "r²SCAN", "program": "dft", "energy_above_hull_meV_per_atom": 31, "magnetic_order": "none"}, "notes_on_the_results": {"notes": ["The fit to HSE06's levels misses by more than our check allows. So the figures are only a guide, and aren't counted as this crystal's values.", "The bands are r²SCAN's, corrected by a fit to HSE06's own levels at 60 k-points. Near the edges the fit misses a point that is left out of it by about 79 meV, on average.", "The bands have a gap of 3.05 eV, against a gap of 2.53 eV in r²SCAN with spin–orbit coupling.", "Within 0.3 eV of their bottom, the conduction bands have minima at a point near k = (0.03, 0.11, 0.5) (4 valleys, in one spin–orbit branch). Here k is in the reciprocal axes of the conventional cell. Near the conduction band's bottom the fit misses one of HSE06's own levels by 165 meV, so a valley there may be only the fit's, and the electrons' masses and coefficients may be well off. Valleys with a barrier of under 15 meV between them count as one. Where the coupling parts the spins, a valley that is named for a point may lie beside it.", "A null Seebeck coefficient at one doping is where the Fermi level would lie over 0.5 eV beyond the gap, which wasn't calculated.", "The highest power factor is sought among the dopings of 10¹⁷ to 10²¹ per cm³ that give the coefficient the carriers' own sign, and leave the Fermi level within 0.5 eV of the gap. At 300 and 600 K its coefficient is under 100 μV/K in size, so the carriers' own conduction of heat would leave a poor thermoelectric."]}, "run_times": {"this_property": ["r²SCAN+SOC single point with band energies, 11 runs (25 atoms, 30 k-points): from 26 s (bands at 6 k-points) to 1.8 min (bands at 38 k-points) on 16 vCPUs, summing to 15 min.", "Gaussian-process model of a hybrid's correction to the bands, 5 runs: 2 to 6 s each on 4 vCPUs (AMD EPYC), summing to 19 s.", "HSE06+SOC single point with band energies, 8 runs (25 atoms, 12 k-points, light settings): from 77 s to 5.1 min (both of those: bands at 6 k-points) on 32 vCPUs, summing to 22 min.", "BoltzTraP2, band interpolation and Boltzmann transport (25 atoms, 26 bands, 318 irreducible k-points): 17 s on 4 vCPUs (AMD EPYC).", "BoltzTraP2, band interpolation and search for valleys (25 atoms, 26 bands, 318 irreducible k-points): 11 s on 4 vCPUs (AMD EPYC).", "Together these used 16 vCPU-hours."]}}